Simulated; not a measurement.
{"formula": "FeP3O9", "space_group": "P-1", "property": "magnetic ground state among collinear orders", "method": {"name": "r²SCAN+U (U = 2.5 eV on Fe)", "program": "dft", "known_error": "On oxides and halides with a U in our tests, it told rightly whether a magnet has a net moment or is an antiferromagnet in 158 of 184, missed measured ordered moments by 0.3 μB on average, and gave an order to 10 of 11 that really have none. Its competing phases and elements may have used any of our builds. Put on one zero, their energies agreed within 0.13 meV per atom in nine of ten, but about one magnetic run in fifty ended in another state."}, "notes": ["The moments are spins alone, and a site's is that within a sphere whose radius is about 0.4 of its atom's shortest bond.", "A label such as O1 counts that element's sites, in the structure's order.", "In our tests on oxides, the gap in r²SCAN with a U missed measured ones by 0.5 eV on average, and was about as often too wide as too narrow."], "caution": "Some of these results are doubtful; see the notes after them.", "structure": {"cell": {"a": 6.573, "b": 6.822, "c": 7.269, "alpha": 102.44, "beta": 92.68, "gamma": 93.59}, "sites": [["Fe", "2i", 0.1585, 0.0991, 0.3584], ["P", "2i", 0.1422, 0.2109, 0.9488], ["P", "2i", 0.3326, 0.4475, 0.7051], ["P", "2i", 0.3353, 0.8889, 0.7037], ["O", "2i", 0.0525, 0.8534, 0.1706], ["O", "2i", 0.1265, 0.2497, 0.1576], ["O", "2i", 0.1689, 0.9202, 0.563], ["O", "2i", 0.1746, 0.3416, 0.5526], ["O", "2i", 0.2514, 0.4036, 0.902], ["O", "2i", 0.2878, 0.6818, 0.7547], ["O", "2i", 0.3023, 0.0409, 0.8977], ["O", "2i", 0.4488, 0.0769, 0.3393], ["O", "2i", 0.452, 0.5862, 0.3129]], "relaxed_in": "r²SCAN+U (U = 2.5 eV on Fe)", "starting_structure": "a calculated one from the Alexandria database"}, "values": {"magnetic_order": "antiferromagnetic", "kind_of_order_is_decided_in_this_method": true, "net_moment_μB_per_formula_unit": 0.0, "site_moments_μB": {"Fe": [4.02, -4.02], "O1": [0.06, -0.06], "O2": [0.07, -0.07], "O4": [0.09, -0.09], "O8": [0.07, -0.07]}, "list_of_orders": [{"order": "the ground state's order (spins opposed in all of the Fe–Fe pairs at 3.41 Å, none at 5.23 Å and none at 5.96 Å)", "energy_meV_per_magnetic_atom": -9.9}, {"order": "spins opposed in all of the Fe–Fe pairs at 3.41 Å, none at 5.23 Å and all at 5.96 Å", "energy_meV_per_magnetic_atom": -9.8}, {"order": "spins opposed in none of the Fe–Fe pairs at 3.41 Å, all at 5.23 Å and none at 5.96 Å", "energy_meV_per_magnetic_atom": -8.8}, {"order": "spins opposed in none of the Fe–Fe pairs at 3.41 Å, all at 5.23 Å and all at 5.96 Å", "energy_meV_per_magnetic_atom": -8.7}, {"order": "parallel spins", "energy_meV_per_magnetic_atom": 0}]}, "ground_state": {"method": "r²SCAN+U", "program": "dft", "energy_above_hull_meV_per_atom": 61}, "notes_on_the_results": {"notes": ["By their coarse meshes of k-points, the list's energies can be several meV off.", "The crystal lies 61 meV per atom above another structure of this formula, a measured one (COD 1520966) in space group Cc.", "Spins are opposed in all of the Fe–Fe pairs at 3.41 Å. The spins form (110) layers 2.3 Å apart, two up and two down.", "This is the lowest state found from 17 collinear starts. The list's distances and energies, per Fe, are from rougher runs with fewer k-points, on the structure relaxed from parallel spins. With the full k-points, and relaxed only where that promised a gain, this state lies 9.9 meV per Fe below parallel spins. Relaxing this order promised next to no gain, so its structure is the one to which the parallel start relaxed. The list leaves out further states, from −7.3 up."]}}